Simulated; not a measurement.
{"material": "amorphous SiO₂/largely crystalline HfO₂ with an oxide layer of 50% Al and 50% Tm", "family": "dipole layers between amorphous silica and largely crystalline hafnia", "design": {"dopant": "Tm", "codopant": "Al", "share": 50}, "added_cations_1e14_per_cm2": {"Al": 3.63, "Tm": 3.63}, "method": "Learned potentials made this structure. NEP89 quenched the two films, and PET-MAD relaxed them, and then, with every mass set to 25 u, melted the middle of the stack at 5000 K, held it at 3200 K for 4.5 ps, cooled it to 1400 K in 9 ps and then to 100 K, and relaxed it. r²SCAN in our DFT code at 500 eV (PAW, Γ point, dipole correction) then relaxed it for up to 12 steps, towards 0.12 eV/Å. Atoms tagged 0 stayed where the potentials put them, and those tagged 2 moved as one body. The undoped stacks' and crystalline oxides' values were calculated beforehand in our DFT code, with the same PAW files. A threshold shift is the vacuum step of a blank, which is the same stack with a layer of HfO₂, less this stack's. The learned potential is poor for open 4f shells, so it melted Lu in place of Tm, and only the DFT relaxation tells the two apart. There Tm is trivalent, with its 4f electrons held in the core, so their levels are left out of the gap.", "check_against_measurements": "This method missed its check: for six elements, differences between mean shifts were 0.32 V off, where 0.25 was allowed and predicting no change gives 0.44. That supports a large change's direction, and not its size. The other quantities are unchecked. Measured with Al alone, in other stacks: +40 mV for each 10¹⁴/cm² (Suarez-Segovia et al., IEEE Electron Device Letters), and +0.12 V for 0.56 nm of its oxide (Zheng et al., IEEE Transactions on Electron Devices, 2022). No measured shift was compared for Tm.", "limits": "There is no silicon channel, gate metal or fixed charge, and the layer was put at the interface by hand. The potentials have no explicit long-range electrostatics. PET-MAD's energies favour large dipoles more than r²SCAN's do, so it probably exaggerates differences between layers. The slab's free faces can set its gap. The melt's height is fixed by an assumed volume for each oxide, which the added thickness mostly repeats.", "note": "This is one small glass. Its step scatters from glass to glass by 0.6 to 1.2 V, depending on the layer, so only the mean of many is a prediction. A state's shares are as our DFT code divides it among the atoms, and another division would give other shares.", "caution": "Some of these results are doubtful; see the notes after them.", "zero_of_the_shifts": "The blank only adds HfO₂ to HfO₂, which should shift nothing, yet its vacuum step lies 0.26 ± 0.05 V from that of the stack with no layer, for an unknown cause. So the zero of these shifts is unsure by about that much, and those from the blank were mostly more negative than the measured ones. This layer's mean shift is negative from the blank and positive from the stack with no layer, so the calculation doesn't show which way it moves a threshold.", "threshold_shift_of_all_cells_V": {"mean": -0.088, "standard_error": 0.086, "cells": 127, "mean_from_the_stack_with_no_layer": 0.173}, "r2SCAN": {"vacuum_step_hafnia_less_silica_eV": -1.683, "slab_gap_eV": 3.922, "highest_filled_state_shares": {"O": 0.94, "Si": 0.02, "Hf": 0.02, "Tm": 0.02, "Al": 0.0}, "lowest_empty_state_shares": {"O": 0.38, "Si": 0.0, "Hf": 0.62, "Tm": 0.0, "Al": 0.0}, "threshold_shift_V": 0.301, "largest_force_left_eV_per_angstrom": 0.294, "dopants": {"Al": {"effective_coordination_number": 4.13, "oxygen_bond_angstrom": 1.797, "share_of_its_oxygens_on_Si": 0.07, "share_of_its_oxygens_on_Hf": 0.87}, "Tm": {"effective_coordination_number": 4.99, "oxygen_bond_angstrom": 2.208, "share_of_its_oxygens_on_Si": 0.62, "share_of_its_oxygens_on_Hf": 0.38}}, "Si_O_Si_bridges": 43, "oxygens_on_one_Si": 10, "O_O_bonds": 0}, "structure_from_the_learned_potentials": {"cell_angstrom": [10.5, 10.5, 29.0], "elements": "O O O O O O O O Si O Si O O O Si O Si O O Si O Si O O Si Si Si O O O Si O O O Si O Si O O O Si O O O O O O O O Si Si Si Si O Si O O O O Si O O Si O Si O Si O O O Si Si Hf O O Hf Hf O O O O Hf O O O O O Hf O Hf O O O O Hf O O Hf O Hf O Hf O O O O O O Hf O O O O Hf Hf Hf O Hf O O Hf O O O Hf O Hf O O O Hf Hf O O Hf O Hf O O O Hf O Hf O O Tm O Tm O O O Al Al O Tm O O Al O Tm O Al O O", "tags": "00101010110110110010100000011110010101010110100010100010111100111010101121212222121221211112112121121212221122221211212211212212212211211112121111111111111111111111", "positions_angstrom": [[5.346, 7.885, 5.614], [6.791, 5.822, 6.015], [6.421, 10.284, 10.361], [0.037, 2.566, 6.83], [6.0, 5.847, 12.487], [3.437, 4.273, 8.249], [8.571, 5.965, 12.803], [1.665, 0.792, 5.862], [3.768, 9.018, 11.333], [7.399, 2.082, 10.346], [1.586, 2.216, 6.624], [7.517, 5.143, 10.268], [1.048, 5.93, 11.446], [2.336, 8.826, 7.36], [7.654, 0.615, 9.688], [1.779, 3.621, 10.018], [7.77, 0.373, 6.462], [4.191, 5.452, 5.99], [7.403, 3.681, 12.423], [1.474, 7.513, 7.836], [5.359, 1.972, 12.169], [8.383, 5.905, 6.284], [7.542, 0.557, 8.058], [5.347, 9.317, 7.81], [9.937, 8.491, 6.074], [5.214, 8.133, 8.925], [2.143, 9.734, 5.999], [0.322, 3.531, 12.118], [5.179, 8.741, 12.077], [3.929, 8.533, 9.802], [10.058, 10.012, 11.49], [5.153, 6.782, 8.009], [8.458, 3.424, 8.149], [2.682, 2.312, 12.325], [2.932, 2.97, 9.064], [3.499, 0.089, 11.461], [5.375, 6.476, 6.412], [7.856, 8.658, 11.96], [8.534, 5.994, 7.909], [6.484, 4.729, 15.409], [9.028, 3.075, 6.651], [7.826, 1.222, 12.84], [9.97, 4.737, 9.767], [8.937, 9.77, 6.163], [2.495, 8.151, 11.884], [9.098, 7.178, 5.537], [3.725, 9.862, 5.558], [1.899, 6.135, 7.057], [9.937, 9.702, 13.167], [8.52, 4.809, 9.019], [6.541, 8.865, 11.15], [2.922, 4.879, 6.818], [5.168, 9.394, 6.182], [10.449, 7.977, 7.528], [9.737, 7.413, 16.887], [0.84, 8.941, 5.295], [6.437, 7.817, 9.914], [0.586, 0.813, 11.519], [9.028, 10.468, 10.297], [1.079, 2.063, 12.488], [6.382, 10.398, 5.749], [2.355, 1.893, 8.01], [1.314, 7.455, 10.944], [4.007, 2.253, 10.003], [6.971, 2.205, 11.935], [8.192, 1.866, 5.954], [3.925, 1.654, 11.516], [2.261, 3.598, 6.026], [1.687, 7.239, 9.395], [8.988, 4.465, 5.799], [0.66, 4.474, 10.8], [7.391, 5.226, 11.923], [3.937, 2.406, 23.28], [9.404, 0.666, 19.309], [2.648, 4.159, 23.65], [5.365, 5.904, 14.386], [1.271, 4.158, 22.18], [0.149, 9.408, 21.884], [7.929, 5.901, 21.69], [7.923, 9.403, 21.689], [6.019, 7.851, 14.588], [3.933, 9.406, 23.281], [0.697, 7.9, 16.41], [5.402, 5.907, 21.882], [5.088, 7.656, 23.701], [8.822, 8.642, 17.558], [2.675, 9.406, 21.698], [2.576, 2.269, 19.549], [4.393, 2.663, 18.68], [8.397, 5.874, 19.582], [4.541, 5.373, 19.034], [7.893, 7.655, 23.642], [6.698, 0.74, 20.083], [3.013, 8.506, 15.058], [1.27, 7.659, 22.182], [3.507, 5.402, 14.488], [2.642, 0.656, 23.652], [2.389, 9.386, 19.5], [1.334, 9.908, 17.97], [3.939, 5.906, 23.278], [1.466, 0.706, 20.144], [6.522, 4.158, 22.175], [1.946, 5.636, 17.737], [10.334, 7.659, 23.705], [5.089, 4.157, 23.703], [2.645, 7.659, 23.653], [1.795, 4.142, 19.986], [6.786, 4.075, 20.118], [9.182, 9.406, 23.273], [2.679, 5.91, 21.697], [0.151, 2.409, 21.884], [5.398, 9.409, 21.885], [5.644, 9.038, 17.636], [9.184, 2.408, 23.274], [5.357, 0.766, 17.994], [2.319, 6.317, 15.733], [5.085, 0.658, 23.705], [4.805, 8.936, 15.764], [7.892, 0.659, 23.638], [10.332, 0.657, 23.702], [2.635, 6.048, 19.564], [9.795, 6.176, 17.956], [7.895, 4.16, 23.651], [6.692, 7.708, 19.896], [6.515, 0.658, 22.173], [7.926, 2.415, 21.69], [8.17, 9.289, 19.61], [0.154, 5.909, 21.889], [10.336, 4.156, 23.704], [6.8, 3.037, 17.825], [1.268, 0.658, 22.18], [9.183, 5.905, 23.276], [9.187, 7.696, 19.975], [1.068, 2.388, 18.055], [6.518, 7.658, 22.172], [3.735, 7.807, 19.158], [5.424, 7.142, 18.329], [1.439, 7.602, 20.094], [3.819, 0.297, 19.173], [2.677, 2.404, 21.698], [0.282, 4.286, 17.544], [5.399, 2.409, 21.884], [8.03, 2.217, 19.478], [7.386, 0.464, 17.843], [1.024, 4.699, 15.7], [1.075, 8.804, 14.476], [0.612, 1.73, 13.972], [9.199, 0.946, 14.311], [7.065, 5.716, 17.985], [7.921, 9.835, 15.101], [9.015, 6.897, 15.501], [8.387, 10.149, 16.711], [7.48, 4.368, 16.76], [9.26, 3.971, 19.165], [8.017, 8.075, 13.899], [4.462, 6.914, 16.498], [9.807, 0.655, 16.486], [0.248, 0.755, 18.022], [9.137, 4.057, 16.267], [9.992, 5.255, 14.31], [4.744, 0.414, 16.18], [5.575, 3.97, 18.842], [0.146, 8.567, 11.009], [0.978, 6.796, 14.124]]}, "structure_after_r2SCAN": {"cell_angstrom": [10.5, 10.5, 29.0], "elements": "O O O O O O O O Si O Si O O O Si O Si O O Si O Si O O Si Si Si O O O Si O O O Si O Si O O O Si O O O O O O O O Si Si Si Si O Si O O O O Si O O Si O Si O Si O O O Si Si Hf O O Hf Hf O O O O Hf O O O O O Hf O Hf O O O O Hf O O Hf O Hf O Hf O O O O O O Hf O O O O Hf Hf Hf O Hf O O Hf O O O Hf O Hf O O O Hf Hf O O Hf O Hf O O O Hf O Hf O O Tm O Tm O O O Al Al O Tm O O Al O Tm O Al O O", "tags": "00101010110110110010100000011110010101010110100010100010111100111010101121212222121221211112112121121212221122221211212211212212212211211112121111111111111111111111", "positions_angstrom": [[5.346, 7.885, 5.614], [6.791, 5.822, 6.015], [6.477, 10.191, 10.38], [0.037, 2.566, 6.83], [6.066, 5.521, 12.59], [3.437, 4.273, 8.249], [8.62, 5.724, 12.491], [1.665, 0.792, 5.862], [3.849, 9.0, 11.384], [7.411, 1.953, 10.462], [1.586, 2.216, 6.624], [7.396, 4.908, 10.198], [1.152, 5.951, 11.376], [2.336, 8.826, 7.36], [7.686, 0.543, 9.695], [1.742, 3.628, 9.954], [7.77, 0.373, 6.462], [4.191, 5.452, 5.99], [7.613, 3.442, 12.491], [1.474, 7.513, 7.836], [5.303, 2.06, 12.221], [8.383, 5.905, 6.284], [7.542, 0.557, 8.058], [5.347, 9.317, 7.81], [9.937, 8.491, 6.074], [5.214, 8.133, 8.925], [2.143, 9.734, 5.999], [0.289, 3.587, 11.983], [5.26, 8.649, 12.098], [3.977, 8.618, 9.822], [10.205, 10.012, 11.418], [5.153, 6.782, 8.009], [8.458, 3.424, 8.149], [2.58, 2.264, 12.425], [2.932, 2.97, 9.064], [3.565, 0.062, 11.608], [5.375, 6.476, 6.412], [7.891, 8.464, 12.007], [8.534, 5.994, 7.909], [6.04, 3.8, 15.213], [9.028, 3.075, 6.651], [7.582, 0.936, 13.028], [9.954, 4.857, 9.754], [8.937, 9.77, 6.163], [2.608, 8.069, 11.878], [9.098, 7.178, 5.537], [3.725, 9.862, 5.558], [1.899, 6.135, 7.057], [10.173, 9.749, 13.046], [8.52, 4.809, 9.019], [6.622, 8.771, 11.157], [2.922, 4.879, 6.818], [5.168, 9.394, 6.182], [10.449, 7.977, 7.528], [9.2, 6.328, 16.636], [0.84, 8.941, 5.295], [6.444, 7.759, 9.897], [0.636, 0.884, 11.33], [9.06, 10.394, 10.295], [0.953, 2.085, 12.383], [6.382, 10.398, 5.749], [2.355, 1.893, 8.01], [1.437, 7.465, 10.894], [3.919, 2.23, 10.083], [6.94, 2.003, 12.044], [8.192, 1.866, 5.954], [3.859, 1.651, 11.606], [2.261, 3.598, 6.026], [1.813, 7.215, 9.355], [8.988, 4.465, 5.799], [0.687, 4.558, 10.715], [7.382, 4.934, 11.829], [3.693, 1.391, 23.037], [9.149, -0.453, 19.058], [2.404, 3.144, 23.407], [5.008, 5.212, 14.393], [1.027, 3.143, 21.937], [-0.095, 8.393, 21.64], [7.685, 4.886, 21.446], [7.679, 8.388, 21.446], [5.59, 7.252, 14.544], [3.689, 8.391, 23.037], [0.155, 6.922, 16.376], [5.158, 4.892, 21.639], [4.844, 6.641, 23.458], [8.326, 7.584, 17.35], [2.431, 8.391, 21.454], [2.377, 1.318, 19.32], [4.152, 1.787, 18.468], [8.069, 4.732, 19.344], [4.276, 4.461, 18.827], [7.649, 6.64, 23.398], [6.437, -0.243, 19.786], [2.441, 7.709, 15.163], [1.026, 6.644, 21.938], [3.152, 4.784, 14.217], [2.398, -0.359, 23.408], [2.253, 8.41, 19.283], [1.28, 8.914, 17.702], [3.695, 4.891, 23.035], [1.157, -0.273, 19.84], [6.278, 3.143, 21.932], [1.59, 4.669, 17.525], [10.09, 6.644, 23.462], [4.845, 3.142, 23.459], [2.401, 6.644, 23.41], [1.556, 3.159, 19.796], [6.552, 3.1, 19.873], [8.938, 8.391, 23.029], [2.435, 4.895, 21.453], [-0.093, 1.393, 21.641], [5.154, 8.393, 21.642], [5.247, 8.198, 17.513], [8.94, 1.392, 23.03], [5.156, -0.087, 17.804], [1.854, 5.574, 15.491], [4.841, -0.358, 23.461], [4.293, 8.175, 15.704], [7.648, -0.356, 23.394], [10.088, -0.358, 23.458], [2.355, 5.056, 19.314], [9.307, 5.05, 17.654], [7.651, 3.144, 23.407], [6.471, 6.674, 19.649], [6.271, -0.357, 21.929], [7.682, 1.4, 21.446], [8.027, 8.138, 19.417], [-0.09, 4.894, 21.646], [10.092, 3.141, 23.46], [6.483, 2.011, 17.583], [1.024, -0.357, 21.936], [8.939, 4.89, 23.032], [8.982, 6.554, 19.746], [0.884, 1.446, 17.829], [6.274, 6.643, 21.928], [3.491, 6.821, 18.935], [5.166, 6.216, 18.089], [1.213, 6.645, 19.866], [3.598, -0.564, 19.046], [2.433, 1.389, 21.455], [-0.029, 3.292, 17.254], [5.155, 1.393, 21.641], [7.792, 1.139, 19.151], [7.189, -0.353, 17.408], [0.559, 3.972, 15.471], [0.447, 8.184, 14.638], [0.103, 1.931, 13.737], [9.094, 0.584, 14.39], [6.676, 4.588, 17.756], [8.362, 8.86, 14.833], [8.459, 5.84, 15.276], [8.336, 9.202, 16.529], [7.142, 3.299, 16.442], [9.007, 2.895, 18.932], [7.556, 7.251, 13.668], [4.21, 6.008, 16.283], [9.824, -0.339, 16.396], [0.183, -0.249, 17.992], [8.776, 2.777, 15.999], [9.686, 4.358, 13.883], [4.431, -0.364, 16.01], [5.357, 3.102, 18.563], [0.301, 8.603, 10.864], [0.541, 6.16, 14.016]]}, "notes_on_the_results": {"known_limit": "Where our DFT code holds a lanthanide's 4f shell in the core, it uses pslibrary's PAW files with an added f projector. That projector was set by agreement with VASP, so a repeat in VASP isn't wholly independent. "}, "run_times": ["melt and quench of 2 cells with the learned potential PET-MAD, 64 runs (164 atoms): 3,037 to 5,929 s each on 4 vCPUs (AMD EPYC, Intel Xeon).", "r²SCAN relaxation in our DFT code, 127 runs (164 atoms): 94 to 840 s each on 16 vCPUs (AMD EPYC, Intel Xeon).", "HSE06 single point in our DFT code, 4 runs (164 atoms): 530 to 1,198 s each on 16 vCPUs (AMD EPYC, Intel Xeon)."]}